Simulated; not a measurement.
{"formula": "Zr3CNS", "space_group": "P-3m1", "property": "optical response and colour of a metal", "method": {"name": "r²SCAN", "program": "dft", "known_error": "In our tests on 21 metals, its reflectance near 633 nm missed the measured one by 4 percentage points in the median, but by 19 to 28 in copper, TiN and AuAl₂, and in an earlier test by 38 in VN."}, "notes": ["The spectrum is that of independent particles, without local fields or spin–orbit coupling. The free electrons' damping isn't calculated, but taken as 0.1 eV. The transitions between bands are smeared by 0.1 eV, and their lifetimes, which would smooth peaks and dips, are left out.", "A reflectance is a flat surface's at normal incidence, and the colour is that of its mirror reflection in daylight. They and ε are means over polarisations. The film is free-standing and has that mean ε, and the sunlight is AM1.5G. The sphere is far smaller than the wavelength, and a value for a range is a mean over photon energy.", "The lowest plasmon is taken as the first energy at which ε₁ rises through zero with an ε₂ under 2, or under 5 if that zero is sharp. The strongest peak of energy loss can lie far higher. Over 8 eV ε₁ often grazes zero, so the plasmon can be many eV wide, and another zero could have counted. Its energy hasn't been tested against measurement."], "values": {"unscreened_plasma_energy_of_free_electrons_eV": 3.13, "least_unscreened_plasma_energy_over_polarisations_eV": 2.9, "polarisation_of_plasmon_and_onset": "across c", "lowest_plasmon_eV": 20.41, "interband_onset_eV": null, "reflectance_percent": {"450 nm": 42, "550 nm": 59, "633 nm": 64, "650 nm": 65}, "permittivity_at_633_nm": {"ε1": -8.9, "ε2": 16}, "interband_ε2": {"0.5 eV": 69, "0.75 eV": 47, "1 eV": 41, "1.25 eV": 39, "1.5 eV": 31, "2 eV": 15, "3 eV": 5.9, "5 eV": 7.0}, "plasmonic_quality_−ε1/ε2_at_633_nm": 0.54, "colour_CIELAB": {"L*": 82, "a*": -4, "b*": 16, "C*": 17}, "sunlight_absorbed_by_an_opaque_piece_percent": 39, "daylight_through_a_10_nm_film_percent": 32, "width_of_hyperbolic_range_eV": 0.0, "absorption_of_a_small_sphere_in_water_um2_per_um3": {"400 to 700 nm": 28, "700 to 1350 nm": 4.3}, "mean_interband_ε2_from_800_to_2500_nm": 43}, "structure": {"cell": {"a": 3.359, "c": 17.547}, "sites": [["Zr", "1a", 0, 0, 0], ["Zr", "1b", 0, 0, 0.5], ["Zr", "2d", "1/3", "2/3", 0.1442], ["Zr", "2d", "1/3", "2/3", 0.3537], ["C", "2d", "1/3", "2/3", 0.58], ["N", "2d", "1/3", "2/3", 0.9277], ["S", "2c", 0, 0, 0.2466]], "relaxed_in": "r²SCAN", "starting_structure": "a calculated one from the Open Quantum Materials Database"}, "ground_state": {"method": "r²SCAN", "program": "dft", "energy_above_hull_meV_per_atom": 89, "magnetic_order": "none"}, "notes_on_the_results": {"notes": ["The free electrons' plasma energy is 3.13 eV (3.2 across c and 2.9 along c). The plasmon is given for light polarised across c, where the crystal conducts best. That polarisation's ε₁ first rises through zero at 2.89 eV, but with an ε₂ of 5.0 that is too damped to count as a plasmon. With such a loss a zero counts only if its width is under a fifth of its energy, and this one's width is 1.09 eV. The lowest zero that is sharp, or has little loss, is the plasmon at 20.41 eV.", "For light polarised across c, the ε₂ of the transitions between bands is already over 1 at 0.3 eV, the lowest energy that is looked at, so no onset is given. A clear window, in which it stays under 1 just above the plasmon, is looked for only where the plasmon lies under 5 eV.", "At 633 nm, depending on the polarisation, it reflects 66% across c and 61% along c, a contrast of 5 points.", "Between 0.5 and 5 eV, a small sphere of it in water absorbs with its most prominent peak at 2.72 eV, where its cross-section for each volume is 46 μm² per μm³ and ε is −1.9 + 5.4i for the polarisation that absorbs most. The sphere's plasmon needs ε₁ near −3.5 and a small ε₂.", "From 0.52 eV to 1.38 eV, ε₁ is negative for one polarisation and positive for another, and that is the widest of several such stretches. But to count as hyperbolic it has to be larger in size than ε₂ in both, and no such range is 0.05 eV wide. Within that stretch it comes nearest at 0.63 eV, where ε is −25 + 61i across c and 16 + 39i along c."]}, "run_times": {"this_property": ["r²SCAN single point with independent-particle optics (12 atoms, 441 k-points, 135 bands, k·p interpolation between the k-points): 1.9 min on 4 vCPUs (Intel Xeon)."]}}